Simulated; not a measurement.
{"formula": "Nb3B4", "space_group": "Immm", "property": "dilute substitutional solute", "of": {"solute": "Mn"}, "method": {"name": "r²SCAN supercell, relaxed in a fixed cell and corrected for its strain", "program": "dft", "known_error": "In pure non-magnetic metals, plain r²SCAN missed 22 measured heats of solution by 0.13 eV on average and up to 0.5, 32 changes of volume by 0.6 Å³ and up to 3.8, with transition metals' the worst, and 18 bindings with a vacancy by 0.07 eV and up to 0.2, and all three heats at saturation were 0.3 to 0.7 eV too high; no compound was checked."}, "notes": ["One atom of Mn took the place of one of Nb or B in a supercell of 63 atoms that repeats every 9.4 Å, and the atoms were relaxed in the fixed cell. Each of four unlike sites was calculated.", "An element's sites are numbered in the order in which the structure lists them."], "structure": {"cell": {"a": 3.145, "b": 3.302, "c": 14.096}, "sites": [["Nb", "2a", 0, 0, 0], ["Nb", "4j", 0.5, 0, 0.185], ["B", "4i", 0, 0, 0.4358], ["B", "4j", 0.5, 0, 0.3678]], "relaxed_in": "r²SCAN", "starting_structure": "a calculated one from the Materials Project"}, "values": {"replaces": "Nb", "site": ["Nb", "4j", 0.5, 0, 0.185], "heat_of_solution_from_its_element_eV": 0.15, "chemical_potential_of_the_replaced_atom_for_that_heat_from_its_element_eV": -1.2, "heat_of_solution_at_saturation_eV": 0.54, "change_of_volume_Å3_per_solute_atom": -3.2, "solute_moment_μB": 3.1}, "ground_state": {"method": "r²SCAN", "program": "dft", "energy_above_hull_meV_per_atom": 0, "magnetic_order": "none"}, "notes_on_the_results": {"notes": ["Its heat of solution on Nb2 is 0.15 eV, counted from antiferromagnetic δ-Mn (space group Im-3m, lower in r²SCAN than its usual form). That is for the growth of the host that favours the solute most, with a chemical potential, counted from the element at 0 K, of −1.20 eV for Nb, in equilibrium with solid Nb₂B₃ from the Materials Project. The heat would be 0.71 eV on Nb1, 2.54 eV on B2 and 2.91 eV on B1, in the growth that favours each. So those differences needn't be site preferences. The Mn prefers the site of Nb2 to that of B2 by 2.59 eV where the host is grown poorest in Nb, and the site of Nb2 to that of B2 by 2.14 eV where it is poorest in B. At saturation the heat on Nb2 is 0.54 eV, with chemical potentials, counted from the elements at 0 K, of −0.33 eV for Mn and −1.14 eV for Nb, in equilibrium with solid NbMn₂B₄ (structure by analogy). That heat depends on how stable solid NbMn₂B₄ really is, for which only a predicted structure was used. The higher the heat at saturation, the less dissolves.", "With the Mn on Nb2, relaxing moves the nearest atoms: 7 B by 0.02 Å inwards on average. The Mn ends 0.07 Å off the site, and as nearest neighbours has 7 B at 2.29 to 2.67 Å. By the cell's stress and the host's bulk modulus, each atom of Mn would shrink the crystal by 3.2 Å³, or 31% of a mean atom's volume. The Mn has a moment of 3.12 μB. A real solute's may fluctuate or be screened, which this calculation can't show, and its size and heat depend on it. The cell has a net moment of 3.31 μB, along the solute's.", "On Nb1 the Mn would change the volume by −1.8 Å³, has a moment of 3.47 μB, and has 12 B at 2.44 to 2.48 Å. On B2 it would change the volume by +8.4 Å³, has a moment of 1.23 μB, and has 2 B at 2.03 Å and 4 Nb at 2.41 Å. On B1 it would change the volume by +9.0 Å³, has a moment of 1.13 μB, and has 3 B at 1.98 Å.", "No site between the atoms was calculated. Each cell was relaxed again after the Mn had been pushed 0.3 Å off its place, so that no symmetry could hold it. That gained no more than 0.02 eV. A lower form may still have been missed. Zero-point motion and the entropy of vibrations are left out."]}, "run_times": {"this_property": ["Choice of a supercell: 4 s on 16 vCPUs (AMD EPYC).", "r²SCAN single point, 11 runs: from 17 s (7 atoms, 1,728 k-points) to 3.1 min (63 atoms, 192 k-points, spin-polarised) on 16 vCPUs (AMD EPYC), summing to 13 min.", "r²SCAN relaxation in a fixed cell, 16 runs (63 atoms, 3×3×3 k-mesh): from 15 s (4 steps) to 2.0 min (spin-polarised, 6 steps) on 16 vCPUs (AMD EPYC), summing to 14 min.", "Together these used 7.1 vCPU-hours.", "Its runs, timed or not, include those on the perfect crystal, but not any shared ones behind its elements' energies and its competing phases."]}}